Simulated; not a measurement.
{"material": "RbTe6", "space_group": "C2/c (15)", "method": "Plane-wave PAW DFT in our DFT code, on a perfect, fully ordered crystal, which may really be disordered, or stable only at another pressure or temperature. The main method, r²SCAN, relaxed it at 0 K within its space group, and searched its primitive cell for a lower electronic or magnetic state. Its Fermi surface is in r²SCAN, PBEsol, LAK (the meta-GGA of Lebeda, Aschebrock and Kümmel), HSE06 and r²SCAN with spin–orbit coupling, all from that structure and any moments, with no further search. Spin–orbit coupling is left out unless it's named. The interpolated bands were cut into sheets at a row of energies, for a thermal mean at 295 K, and Chambers's formula was summed over the electrons' semiclassical orbits on them, without magnetic breakdown. Except in any section on phonons, the scattering isn't calculated. Every state is assumed to have either the same mean free path λ or the same relaxation time, whose size then cancels from the weak-field Hall coefficient. The Hall tensors for assumed scattering in r²SCAN, PBEsol, LAK, HSE06 and r²SCAN with spin–orbit coupling, at 295 and 0 K, and any bands' parts of them, come instead from further runs, in which our own code summed the weak-field limit of Chambers's formula over the sheets' triangles, with no orbits. Those sheets were cut at the usual accuracy.", "definitions": "The Hall tensor R is that of E = (R B) × J, and is negative for electrons. Its mean is a third of its trace. The Hall density is 1/|eR|, from that mean, and counts the carriers only for a single round pocket. ρλ is the resistivity times an equal path, and its mean is that of the mean conductivity. The Hall mobility is the size of the mean R over the mean resistivity, so in an anisotropic metal it mixes directions. It's left out where the anisotropy is extreme, or puts it above the mobility for every choice of axes. The ballistic conductance is per area of the named plane. x lies along a, y in the plane of a and b, and z at right angles to both.", "tests": "Our tests, as shares of a Hall tensor's largest component (or of 0.5e-10 m³/C, if that is more), for assumed scattering: in the main method, finer meshes and sheets moved about 4,000 metals' tensors at 0 K by a median 0.3%, about one in 100 by over 10%, and the worst by 56%. Our own sum over the triangles stands in for the orbits where the usual sheets failed, where ρλ differs over tenfold between directions, or where the tensors at 0 and 295 K lie very far apart. In PBEsol, VASP with BoltzTraP2 repeated 131 cells of up to 8 atoms within a median 2.5% for equal paths and 5% for equal times, though a tenth were over about 20% off, and the worst 73%. The finer settings moved the mean transverse magnetoresistance at 100 T nm by a median 0.3% of itself and up to 20%, where it's over 0.001%. HSE06's k-mesh is twice as coarse as the others', and neither it nor the phonons' meshes were tested.", "lab_check": "Our Hall coefficients missed their lab check, which was fixed beforehand for equal paths. In 15 nonmagnetic compounds at room temperature, two of them silicides and none an aluminide, the main method's differed from the measured ones by a median 59%, with one sign wrong, and 5 of 14 elements' signs were wrong too. For equal times the compounds' differed by 57%, with no sign wrong. With the phonons' own scattering they differed by 39%, with no sign wrong, in the 14 that gave a value. Most of the measurements are of films or were read off figures, and three doubtful ones were left out. Other studies of three of our worst misses, which we looked for only afterwards, differ from those used by up to tenfold and lie nearer to ours, so these figures may overstate our errors up to twofold.", "doubts": ["Dispersion may matter to its structure, and was left out, so any weakly bound layers or chains may lie too far apart.", "Some of these results are doubtful; see the notes after them."], "with_the_phonons'_scattering": "Its phonons weren't calculated, so its stability is unchecked too.", "Hall_coefficient_at_295_K_for_assumed_scattering_1e-10_m3_C": {"r²SCAN": {"equal_mean_free_paths": {"xx": 15.5, "xz": -64.7, "yy": -0.102, "zx": -45.0, "zz": 187.0, "mean": 67.6}, "equal_relaxation_times": {"xx": 105.0, "xz": -20.6, "yy": -11.0, "zx": -298.0, "zz": 61.7, "mean": 51.9}}, "PBEsol": {"equal_mean_free_paths": {"xx": 33.6, "xz": -95.8, "yy": -0.218, "zx": -97.5, "zz": 277.0, "mean": 104.0}, "equal_relaxation_times": {"xx": 165.0, "xz": -22.3, "yy": -11.9, "zx": -494.0, "zz": 58.3, "mean": 70.5}}, "LAK": {"equal_mean_free_paths": {"xx": 5.96, "xz": -35.9, "yy": -0.051, "zx": -17.3, "zz": 104.0, "mean": 36.6}, "equal_relaxation_times": {"xx": 67.5, "xz": -9.47, "yy": -9.25, "zx": -180.0, "zz": 32.7, "mean": 30.3}}, "HSE06": {"equal_mean_free_paths": {"xx": 12.0, "xz": -51.9, "yy": -0.085, "zx": -34.8, "zz": 150.0, "mean": 54.1}, "equal_relaxation_times": {"xx": 58.8, "xz": -32.2, "yy": -7.5, "zx": -155.0, "zz": 98.8, "mean": 50.0}}, "r²SCAN with spin–orbit coupling": {"equal_mean_free_paths": {"xx": -0.187, "xz": -9.42, "yy": -0.014, "zx": 0.532, "zz": 27.3, "mean": 9.02}, "equal_relaxation_times": {"xx": 63.4, "xz": 34.3, "yy": -12.6, "zx": -187.0, "zz": -101.0, "mean": -16.7}}}, "its_mean_for_equal_paths": {"sign": "All 5 methods with a value have it positive, though they share that assumption.", "range_across_methods_1e-10_m3_C": 95.0, "as_percent_of_their_mean_size": 180.0, "equal_times_give_the_opposite_sign_in": ["r²SCAN with spin–orbit coupling"]}, "from_that_mean": {"r²SCAN": {"sign": "as of holes", "Hall_density_1e22_per_cm3": 0.0924, "Hall_density_per_atom": 0.0351}, "PBEsol": {"sign": "as of holes", "Hall_density_1e22_per_cm3": 0.0602, "Hall_density_per_atom": 0.0229}, "LAK": {"sign": "as of holes", "Hall_density_1e22_per_cm3": 0.17, "Hall_density_per_atom": 0.0647}, "HSE06": {"sign": "as of holes", "Hall_density_1e22_per_cm3": 0.115, "Hall_density_per_atom": 0.0438}}, "by_band_in_r²SCAN_for_equal_paths": {"about": "The bands near the Fermi level, upwards in energy, but for those with next to no part. Two that a screw axis sticks together on a face of the zone count as one.", "bands": [{"percent_of_the_conductivity": 50.0, "part_of_the_mean_Hall_coefficient_1e-10_m3_C": 126.0}, {"percent_of_the_conductivity": 50.0, "part_of_the_mean_Hall_coefficient_1e-10_m3_C": -58.9}]}, "magnetoresistance": {"about": "The rise of the resistivity in a field, in % and to no finer than 0.001, for equal paths. It depends only on the field times the path. A mean is over fields and currents along x, y and z. These values have no lab check.", "transverse_mean": {"r²SCAN": {"100 T nm": 2.5, "1000 T nm": 130.0}, "PBEsol": {"100 T nm": 2.6, "1000 T nm": 130.0}, "LAK": {"100 T nm": 2.5, "1000 T nm": 120.0}, "HSE06": {"100 T nm": 2.2, "1000 T nm": 110.0}, "r²SCAN with spin–orbit coupling": {"100 T nm": 2.6, "1000 T nm": 150.0}}, "longitudinal_mean": {"r²SCAN": {"100 T nm": 1.4, "1000 T nm": 53.0}, "PBEsol": {"100 T nm": 1.4, "1000 T nm": 53.0}, "LAK": {"100 T nm": 1.4, "1000 T nm": 51.0}, "HSE06": {"100 T nm": 1.3, "1000 T nm": 47.0}, "r²SCAN with spin–orbit coupling": {"100 T nm": 1.4, "1000 T nm": 62.0}}, "in_r²SCAN_at_100_T_nm": {"field along x": {"current along x": 2.9, "current along y": 5.5, "current along z": 2.9}, "field along y": {"current along x": 2.8, "current along y": 0.9, "current along z": 2.8}, "field along z": {"current along x": 0.44, "current along y": 0.76, "current along z": 0.44}}}, "Fermi_surface": {"r²SCAN": {"rho_lambda_1e-16_ohm_m2": {"xx": 32900.0, "xz": 11400.0, "yy": 9000.0, "zx": 11400.0, "zz": 3930.0, "mean": 40.7}, "mean_speed_1e5_m_s": 13.3, "ballistic_conductance_1e15_S_m2": {"(001)": 0.348, "(100)": 0.00583, "(010)": 0.0112, "(110)": 0.0098, "(101)": 0.206, "(011)": 0.186, "(111)": 0.151}}, "PBEsol": {"rho_lambda_1e-16_ohm_m2": {"xx": 19600.0, "xz": 6750.0, "yy": 6460.0, "zx": 6750.0, "zz": 2340.0, "mean": 40.7}, "mean_speed_1e5_m_s": 12.1, "ballistic_conductance_1e15_S_m2": {"(001)": 0.348, "(100)": 0.00763, "(010)": 0.013, "(110)": 0.0116, "(101)": 0.206, "(011)": 0.186, "(111)": 0.151}}, "LAK": {"rho_lambda_1e-16_ohm_m2": {"xx": 41100.0, "xz": 14200.0, "yy": 9900.0, "zx": 14200.0, "zz": 4910.0, "mean": 40.7}, "mean_speed_1e5_m_s": 13.8, "ballistic_conductance_1e15_S_m2": {"(001)": 0.348, "(100)": 0.00514, "(010)": 0.0108, "(110)": 0.0093, "(101)": 0.206, "(011)": 0.186, "(111)": 0.151}}, "HSE06": {"rho_lambda_1e-16_ohm_m2": {"xx": 46100.0, "xz": 15900.0, "yy": 8670.0, "zx": 15900.0, "zz": 5510.0, "mean": 40.7}, "mean_speed_1e5_m_s": 14.9, "ballistic_conductance_1e15_S_m2": {"(001)": 0.348, "(100)": 0.00493, "(010)": 0.012, "(110)": 0.0103, "(101)": 0.206, "(011)": 0.186, "(111)": 0.151}}, "r²SCAN with spin–orbit coupling": {"rho_lambda_1e-16_ohm_m2": {"xx": 35200.0, "xz": 12200.0, "yy": 8150.0, "zx": 12200.0, "zz": 4210.0, "mean": 40.7}, "mean_speed_1e5_m_s": 12.6, "ballistic_conductance_1e15_S_m2": {"(001)": 0.348, "(100)": 0.00546, "(010)": 0.0115, "(110)": 0.00989, "(101)": 0.206, "(011)": 0.186, "(111)": 0.151}}}, "at_0_K": {"Hall_coefficient_1e-10_m3_C": {"r²SCAN": {"equal_mean_free_paths": {"xx": 12.7, "xz": -63.2, "yy": -0.098, "zz": 183.0, "mean": 65.2}, "equal_relaxation_times": {"xx": 104.0, "xz": -19.7, "yy": -10.8, "zx": -294.0, "zz": 59.2, "mean": 50.7}}, "PBEsol": {"equal_mean_free_paths": {"xx": 28.7, "xz": -86.1, "yy": -0.19, "zx": -83.2, "zz": 249.0, "mean": 92.6}, "equal_relaxation_times": {"xx": 163.0, "xz": -19.2, "yy": -11.6, "zx": -486.0, "zz": 49.9, "mean": 67.0}}, "LAK": {"equal_mean_free_paths": {"xx": 4.0, "xz": -35.1, "yy": -0.049, "zx": -11.6, "zz": 102.0, "mean": 35.3}, "equal_relaxation_times": {"xx": 67.0, "xz": -8.71, "yy": -9.09, "zx": -178.0, "zz": 30.7, "mean": 29.5}}, "HSE06": {"equal_mean_free_paths": {"xx": 10.8, "xz": -51.7, "yy": -0.084, "zx": -31.2, "zz": 150.0, "mean": 53.5}, "equal_relaxation_times": {"xx": 58.2, "xz": -32.0, "yy": -7.37, "zx": -153.0, "zz": 98.2, "mean": 49.7}}, "r²SCAN with spin–orbit coupling": {"equal_mean_free_paths": {"xx": -3.6, "xz": -5.4, "yy": -0.006, "zx": 10.4, "zz": 15.6, "mean": 4.01}, "equal_relaxation_times": {"xx": 62.9, "xz": 37.6, "yy": -12.4, "zx": -185.0, "zz": -110.0, "mean": -19.9}}}, "largest_change_of_a_component_with_finer_meshes_and_sheets_in_r²SCAN": {"equal_mean_free_paths": {"1e-10_m3_C": 9.1, "percent_of_the_largest_component": 5.0}, "equal_relaxation_times": {"1e-10_m3_C": 5.0, "percent_of_the_largest_component": 1.7}}}, "copper_calculated_likewise": {"Hall_coefficient_at_295_K_1e-10_m3_C": {"with_the_phonons'_scattering": {"r²SCAN": -0.399, "PBEsol": -0.389, "RPBE": -0.477}, "equal_mean_free_paths": {"r²SCAN": -0.357, "PBEsol": -0.358, "LAK": -0.35, "HSE06": -0.375}, "equal_relaxation_times": {"r²SCAN": -0.452, "PBEsol": -0.453, "LAK": -0.444, "HSE06": -0.472}}, "transverse_magnetoresistance_at_100_T_nm_percent": {"r²SCAN": 0.027, "PBEsol": 0.027, "LAK": 0.027, "HSE06": 0.028}}, "structure_in_r²SCAN": {"conventional_cell": {"lengths_A": [11.7846, 7.5645, 12.6138], "angles_deg": [90.0, 109.05, 90.0]}, "primitive_vectors_A": [[5.8923, -3.7823, 0.0], [5.8923, 3.7823, 0.0], [-4.1163, 0.0, 11.9233]], "fractional_sites": [["Rb", 0.8565, 0.1435, 0.25], ["Rb", 0.1435, 0.8565, 0.75], ["Te", 0.8856, 0.2841, 0.5663], ["Te", 0.7159, 0.1144, 0.9337], ["Te", 0.1144, 0.7159, 0.4337], ["Te", 0.2841, 0.8856, 0.0663], ["Te", 0.7234, 0.6496, 0.0983], ["Te", 0.3504, 0.2766, 0.4017], ["Te", 0.2766, 0.3504, 0.9017], ["Te", 0.6496, 0.7234, 0.5983], ["Te", 0.735, 0.6968, 0.8573], ["Te", 0.3032, 0.265, 0.6427], ["Te", 0.265, 0.3032, 0.1427], ["Te", 0.6968, 0.735, 0.3573]]}, "notes_on_the_results": {"doubts": ["In HSE06 the program warned of a possible lower state, with a gap or unpaired spins, though true metals can get that warning too. None was searched for.", "In r²SCAN its ρλ differs 2700-fold between directions, so a polycrystal's Hall coefficient can lie far from this mean.", "In r²SCAN, PBEsol, LAK, HSE06 and r²SCAN with spin–orbit coupling it conducts so poorly in some direction that the Hall components with the current or the Hall voltage along it, and so their mean, may be numerically unsure."]}, "run_times": ["r²SCAN relaxation of the crystal, with a search for lower electronic states, in our DFT code (14 atoms): 653 s on 32 vCPUs (Intel Xeon).", "r²SCAN Fermi sheets at 295 K, with their orbits in a magnetic field, in our DFT code (14 atoms): 147 s on 16 vCPUs (Intel Xeon).", "r²SCAN Fermi sheets at 0 K, with their orbits in a magnetic field, in our DFT code, 2 runs (14 atoms): 62 to 96 s each on 16 vCPUs (AMD EPYC, Intel Xeon).", "PBEsol Fermi sheets at 295 K, with their orbits in a magnetic field, in our DFT code (14 atoms): 114 s on 16 vCPUs (AMD EPYC 9755).", "PBEsol Fermi sheets at 0 K, with their orbits in a magnetic field, in our DFT code (14 atoms): 122 s on 16 vCPUs (Intel Xeon).", "LAK Fermi sheets at 295 K, with their orbits in a magnetic field, in our DFT code (14 atoms): 218 s on 16 vCPUs (Intel Xeon).", "LAK Fermi sheets at 0 K, with their orbits in a magnetic field, in our DFT code (14 atoms): 117 s on 16 vCPUs (AMD EPYC).", "HSE06 Fermi sheets at 295 K, with their orbits in a magnetic field, in our DFT code (14 atoms): 223 s on 16 vCPUs (Intel Xeon).", "HSE06 Fermi sheets at 0 K, with their orbits in a magnetic field, in our DFT code (14 atoms): 152 s on 16 vCPUs (AMD EPYC).", "r²SCAN with spin–orbit coupling Fermi sheets at 295 K, with their orbits in a magnetic field, in our DFT code (14 atoms): 216 s on 16 vCPUs (AMD EPYC).", "r²SCAN with spin–orbit coupling Fermi sheets at 0 K, with their orbits in a magnetic field, in our DFT code (14 atoms): 190 s on 16 vCPUs (AMD EPYC).", "r²SCAN Fermi sheets at 295 K, for the sum over their triangles, in our DFT code (14 atoms): 217 s on 16 vCPUs (Intel Xeon).", "PBEsol Fermi sheets at 295 K, for the sum over their triangles, in our DFT code (14 atoms): 182 s on 16 vCPUs (Intel Xeon).", "LAK Fermi sheets at 295 K, for the sum over their triangles, in our DFT code (14 atoms): 172 s on 16 vCPUs (AMD EPYC).", "HSE06 Fermi sheets at 295 K, for the sum over their triangles, in our DFT code (14 atoms): 375 s on 16 vCPUs (AMD EPYC).", "r²SCAN with spin–orbit coupling Fermi sheets at 295 K, for the sum over their triangles, in our DFT code, in which at least one calculation stopped for want of memory (14 atoms): 564 s on 16 vCPUs (AMD EPYC).", "r²SCAN with spin–orbit coupling Fermi sheets at 295 K, for the sum over their triangles, in our DFT code (14 atoms): 342 s on 32 vCPUs (AMD EPYC).", "r²SCAN Fermi sheets at 0 K, for the sum over their triangles, in our DFT code (14 atoms): 137 s on 16 vCPUs (Intel Xeon)."]}